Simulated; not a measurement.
{"formula": "Sr2CoPdAs4", "space_group": "Amm2", "property": "orbital make-up of the electronic states", "method": {"name": "r²SCAN, with Löwdin's projections of the states", "program": "our DFT code", "known_error": "In our tests on 61 crystals, our DFT code and VASP agreed within 0.05 eV on a centre and 1 point on a share nine times in ten, but another choice of orbitals often changes a share by 10 to 60% of itself, and typically moves a centre by 0.1 eV, or by 0.3 for an early metal's d and 0.7 for a metal's p."}, "notes": ["Our DFT code projects the states on free atoms' orbitals, made orthogonal by Löwdin's method, and our own script averages over energy, so counts and shares are approximate.", "A shell's centre is the mean energy of the middle 80% of its filled states, over all its element's atoms, and its marks are the means around their 10% and 90% points. Its count includes its share of the bonds, so a formally empty shell has one too.", "Energies are from the Fermi level, and states are counted down to −12 eV, or −17 for As 4s and As 4p. A shell may have gaps between its marks, so its centre is a mean and needn't be a level. Weight in a distant band can pull a mark far out, and the centre too.", "Densities of states are of both spins, and are converged to about 5%, except beside narrow peaks and in dips. Those at the Fermi level are averaged over about 0.1 eV, so beside a steep edge they take in its tail.", "The rest of the states lies in shells that aren't named, such as most elements' outer s, or in no orbital, as between the atoms. Most metals' empty p shells aren't projected on, so their neighbours' counts and shares take in part of that weight.", "The empty d shell of Sr is projected on for the shares, and not for the counts.", "The d shell of Sr is wide enough to take in part of the neighbours' states, so its weight at the Fermi level can be too high.", "The remaining notes are on the crystal's structure and ground state.", "r²SCAN puts the magnetic metals Cr, Fe and Co too low in energy beside many of their compounds, so one that has been made can seem unstable, most of all where that element is among its competing phases.", "r²SCAN can give a metal moments that are too large, or that the real one lacks, and can choose the wrong order."], "values": {"filled_shells": {"Co 3d": {"electrons_per_atom": 7.9, "centre_eV": -1.98, "lower_mark_eV": -3.9, "upper_mark_eV": -0.6}, "Pd 4d": {"electrons_per_atom": 9.3, "centre_eV": -3.63, "lower_mark_eV": -5.2, "upper_mark_eV": -1.8}, "As 4s": {"electrons_per_atom": 1.7, "centre_eV": -11.15, "lower_mark_eV": -12.8, "upper_mark_eV": -5.5}, "As 4p": {"electrons_per_atom": 3.9, "centre_eV": -3.35, "lower_mark_eV": -6.0, "upper_mark_eV": -0.9}}, "states_at_the_fermi_level_per_eV_per_atom": 0.33, "mean_states_per_eV_per_atom_in_ranges_from_the_fermi_level": {"−1.5 to 0 eV": 0.62, "−0.3 to 0 eV": 0.4, "0 to 0.3 eV": 0.39, "0 to 1.5 eV": 0.37}, "shares_at_the_fermi_level_percent": {"As 4p": 40, "Co 3d": 33, "Sr 4d": 11, "Pd 4d": 8, "As 4s": 4, "the rest": 4}, "states_at_the_fermi_level_per_eV_per_atom_of_its_element": {"Sr 4d": 0.14, "Co 3d": 0.87, "Pd 4d": 0.21, "As 4s": 0.028, "As 4p": 0.26}}, "structure": {"cell": {"a": 4.557, "b": 4.447, "c": 16.691}, "sites": [["Sr", "2a", 0, 0, 0], ["Sr", "2b", 0.5, 0, 0.2106], ["Co", "2a", 0, 0, 0.7905], ["Pd", "2b", 0.5, 0, 0.4219], ["As", "2a", 0, 0, 0.3527], ["As", "2a", 0, 0, 0.6502], ["As", "2b", 0.5, 0, 0.5724], ["As", "2b", 0.5, 0, 0.8477]], "relaxed_in": "r²SCAN", "starting_structure": "a calculated one from the Open Quantum Materials Database"}, "ground_state": {"method": "r²SCAN", "program": "our DFT code", "energy_above_hull_meV_per_atom": 58, "magnetic_order": "antiferromagnetic"}, "notes_on_the_results": {"notes": ["Within 1.5 eV of the Fermi level the density of states, per eV and atom and averaged over about 0.1 eV, is highest (0.89) at −1.00 eV. Within 1.5 eV of the Fermi level it is lowest (0.29) at +1.15 eV."]}, "run_times": {"this_property": ["Our DFT code, r²SCAN single point with density of states, 2 runs (16 atoms, 180 k-points, 968-point k-mesh for the density of states, spin-polarised): 3.5 to 4.4 min each on 16 vCPUs (AMD EPYC).", "Of these, the runs added for the analysis of the shells (methods run: r²SCAN) used 70 vCPU-minutes.", "Of these, the runs added for the analysis of the Fermi level (methods run: r²SCAN) used 57 vCPU-minutes.", "A calculation may also rest on runs that weren't added for it."]}}